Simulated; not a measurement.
{"property": "capture of carriers at a defect's level", "host": "β-Si₃N₄", "formula": "Si3N4", "space_group": "P6_3/m", "defect": "B on a site of Si next to Si on a site of N", "symbol": "B_Si–Si_N", "level": "(-1/-2)", "lies_on": "site 2 of N's 2 kinds (3 Si at a mean 1.74 Å in the crystal)", "method": "Every value is calculated by DFT, and not measured, in our plane-wave PAW DFT code. Each is under its method's name: the screened hybrid HSE06; DD-r²SCAN, which is r²SCAN with a share of 1/ε∞ = 0.248 of unscreened exact exchange; the middle-range hybrid HISS; or plain r²SCAN, whose gap is too narrow. The cell has 168 sites, on r²SCAN's lattice, with one mean-value k-point and smooth cutoffs centred on 480 eV (HSE06 and HISS) and 510 eV (DD-r²SCAN and r²SCAN). Each charge's start came from a search of many sites, shapes and spins in r²SCAN and HSE06, on an earlier build. HSE06 relaxed those starts. To find two states that a downhill path joins, one charge's structure is then given the other charge and relaxed. Each method relaxed both states at those spins, and followed each along the line through the minima, with closed shells kept unpolarised. Lower electronic states were searched for at both minima's structures, and not at the other points. The points take a looser SCF tolerance than the default, which moved a test's energy by under 0.2 meV. Where the carrier leaves its orbital on the defect, the difference of the two curves is extended as a straight line. Levels have Kumagai and Oba's correction (Phys. Rev. B 89, 195205), and count from that method's own band edges. The ions beyond the cell are added, as a second vibration that a point charge displaces, to the relaxation energies, Huang–Rhys factors, light, barriers and cross-sections. Cross-sections follow Alkauskas, Yan and Van de Walle (Phys. Rev. B 90, 075202), on each method's anharmonic curves. All take HSE06's electron–phonon coupling with the bands within 26 meV of the edge, uncorrected for the cell's charge, and a point charge's Sommerfeld factor at HSE06's harmonic mean mass. That analysis is by our own code. There is no spin–orbit coupling, dispersion term, vibrational entropy or narrowing of the gap by vibrations.", "lab_check": {"result": "This kind missed most of the marks that were set before it was compared with measurements. Only its levels passed. The figures are HSE06's, mostly for Si, Ge and GaN, and no gate oxide or silicon nitride was checked.", "levels": "Passed in HSE06 and DD-r²SCAN, and missed in the other two. 55 of 57 were found, and missed by 0.13 eV on average (10% of the gap), and by up to 0.67. DD-r²SCAN's missed by 0.13, HISS's by 0.18 and r²SCAN's by 0.28. Differences within a host missed by 0.14 eV, which is 90% of their mean size, though those over 0.2 eV had the right sign in 93% of pairs. The only three in oxides (Ga₂O₃ and ZnO) were all about 0.4 eV too shallow (34 to 71% of their depth). HSE06's gaps of GaN and AlN are 8% too narrow, and the other hybrids' 5 to 16% too wide. Oxides' gaps may be further off.", "relaxation_energies": "Missed. 20 were too large by 0.17 eV on average (53% of the measured mean), as an offset and not a factor, and the other hybrids' were larger still. In GaN about 0.07 eV of that comes from how the measured ones are defined. Changes within a host were good to 28%, and those over 0.1 eV had the right sign in 96% of pairs. Ten phonon energies were 37% too low, largely as they leave out the ions beyond the cell.", "light": "Missed. All 16 energies were too low, by 0.45 eV on average (17%; DD-r²SCAN's missed by 12% and HISS's by 11%) and by up to 1.3 in ZnO, though changes over 0.2 eV within a host all had the right sign. Ten widths in GaN were within 11% on average, but their order was unreliable.", "cross_sections": "Missed badly. 30 of 44 got a value. The 16 that release under three times their relaxation energy were off by a median factor of 10, and by up to 10⁵. The other 14 were off by a median factor of about 6,000, and by up to 10¹⁰ or more, nearly all too low, as were all 7 at attractive centres.", "barriers": "Missed. The cross-sections' own had a value for only 11, which missed by 0.02 eV on average, or as much as their size. Of the 16 classical barriers on the curves, 8 were under 0.1 eV, and the rest were 0.12 to 2.3 eV. So a high barrier or a small cross-section here doesn't show that the real capture is slow."}, "known_error": "A random sample, of 69 levels of 25 defects, was repeated in HSE06 in a cell about twice as large, at one k-point. In gaps over 2 eV the levels moved by 0.3% of the gap on average, the relaxation energies by 1.5% of their mean and the barriers by 5% of theirs. In narrower gaps those were 1.3%, 7% and 27%, the last mostly in a few cases. Cross-sections typically moved under twofold, but at worst by over 10⁵ (in Ge). By the later, fuller set of those repeats, about one in nine distances between the minima, and one in seven Huang–Rhys factors, moved by 10% or more. Searching 26 crossings in all coordinates changed their barriers by about 20% of their mean, and lowered 5 by over 0.1 eV. In a small cell, VASP's HSE06 repeated 172 sums of the two relaxation energies to 0.3% of their mean in the wider gaps, and to 0.5% in the narrower. In one more it ended in another electronic state, and was 55% higher. A barrier that rests on an extended curve is rough. Searching 61 defects again, with three times the random moves, found a lower state at 7 of their 183 stable charges (4%).", "definitions": "Q is the mass-weighted distance along the straight line from the higher charge's minimum (x = 0) to the lower's (x = 1). A charge's relaxation energy is its energy at the other's structure above its own minimum. Its phonon energy is from the cell's curvature along Q about that minimum, and its Huang–Rhys factor counts the phonons in its relaxation. A barrier on the curves is the least classical energy at which the two states meet, with the carrier at its band's edge. Tunnelling or a crossing off the line can make a real activation energy far lower, and a repulsive centre's field adds to it. Marcus's is (released − λ)²/4λ, for the mean relaxation energy λ, where the two are within twofold. A capture is inverted if it releases more than the final charge's relaxation energy. Light's energies are vertical ones, between the level and that band's edge. They're given where they lie in the gap and both charges keep the carrier on the defect, and don't show that it glows. A width is at half height, for a Gaussian. It takes one vibration along the line for all those in the cell, and so is narrower than they would give wherever soft and stiff ones both take part. A cross-section is for direct capture by many phonons alone, into one final structure, and is the coefficient over √(3kT/m), with the density-of-states mass. It leaves out capture through excited or hydrogen-like states, other vibrations, Auger capture and light, so a real one can be far larger. The carrier is taken to be in its band, though many oxides trap holes by themselves. A host's atom between the sites, with an empty site beside it, has sometimes just swung aside by about 1 Å, with its bonds whole. A small v is a vacancy.", "notes_with_values_in_HSE06_unless_they_name_another_method": ["Some of these results are doubtful; see the notes after them."], "band_gap_eV": {"HSE06": 5.77, "DD-r²SCAN": 6.95, "HISS": 6.62, "r²SCAN": 4.99}, "level_above_valence_band_eV": {"HSE06": 3.52, "DD-r²SCAN": 4.23, "HISS": 4.24, "r²SCAN": 2.92}, "distance_between_the_minima_u½Å": {"HSE06": 2.71, "DD-r²SCAN": 2.58, "HISS": 2.55, "r²SCAN": 2.64}, "longest_move_of_an_atom_Å": {"HSE06": 0.44, "DD-r²SCAN": 0.42, "HISS": 0.41, "r²SCAN": 0.42}, "part_of_each_relaxation_energy_from_ions_beyond_the_cell_eV": 0.21, "states": [{"charge": -1, "net_spin_μB": 1, "structure_in_HSE06": "One B lies 0.40 Å from a 4-fold site of Si, with 3 N at 1.52 to 1.67 Å and 1 Si at 1.88 Å. One Si lies 0.55 Å from a 3-fold site of N, with 1 B at 1.88 Å, 2 Si at 2.14 Å and 2 N at 2.58 to 2.59 Å. Those two atoms are 1.88 Å apart.", "relaxation_energy_eV": {"HSE06": 0.96, "DD-r²SCAN": 0.96, "HISS": 0.97, "r²SCAN": 0.92}, "phonon_energy_meV": {"HSE06": 29, "DD-r²SCAN": 30, "HISS": 31, "r²SCAN": 29}, "Huang_Rhys_factor": {"HSE06": 28.0, "DD-r²SCAN": 26.0, "HISS": 26.0, "r²SCAN": 26.0}}, {"charge": -2, "net_spin_μB": 0, "structure_in_HSE06": "One B lies 0.32 Å from a 4-fold site of Si, with 3 N at 1.53 to 1.69 Å and 1 Si at 1.93 Å. One Si lies 0.95 Å from a 3-fold site of N, with 1 B at 1.93 Å, 2 Si at 2.16 Å and 2 N at 2.60 to 2.61 Å. Those two atoms are 1.93 Å apart.", "relaxation_energy_eV": {"HSE06": 0.96, "DD-r²SCAN": 0.95, "HISS": 0.96, "r²SCAN": 0.93}, "phonon_energy_meV": {"HSE06": 31, "DD-r²SCAN": 32, "HISS": 33, "r²SCAN": 31}, "Huang_Rhys_factor": {"HSE06": 26.0, "DD-r²SCAN": 25.0, "HISS": 24.0, "r²SCAN": 25.0}}], "electron_capture": {"reaction": "B_Si–Si_N(-1) + e⁻ → B_Si–Si_N(-2)", "centre": "repulsive", "energy_released_eV": {"HSE06": 2.25, "DD-r²SCAN": 2.72, "HISS": 2.39, "r²SCAN": 2.07}, "Marcus's_barrier_eV": {"HSE06": 0.43, "DD-r²SCAN": 0.82, "HISS": 0.53, "r²SCAN": 0.35}, "emitted_light_eV": {"HSE06": 1.28, "DD-r²SCAN": 1.77, "HISS": 1.43, "r²SCAN": 1.14}, "its_width_at_0_K_eV": {"HSE06": 0.51, "DD-r²SCAN": 0.51, "HISS": 0.51, "r²SCAN": 0.5}, "absorbed_light_that_frees_the_carrier_eV": {"HSE06": 3.2, "DD-r²SCAN": 3.68, "HISS": 3.36, "r²SCAN": 2.99}, "direct_multiphonon_cross_section_at_300_K_cm²": {"HSE06": 4e-22, "DD-r²SCAN": "under 1e-24", "HISS": 5.6e-23, "r²SCAN": 2.2e-21}, "in_HSE06": {"coupling_eV_per_u½Å": 0.012, "coupling_taken_at": "B_Si–Si_N(-2)", "Sommerfeld_factor_at_300_K": 0.0019, "coefficient_at_300_K_cm³_per_s": 5.5e-15, "cross_section_cm²": {"150 K": 1.9e-23, "450 K": 2.9e-21}, "its_activation_energy_near_300_K_eV": 0.12}}, "hole_capture": {"reaction": "B_Si–Si_N(-2) + h⁺ → B_Si–Si_N(-1)", "centre": "attractive", "energy_released_eV": {"HSE06": 3.52, "DD-r²SCAN": 4.23, "HISS": 4.24, "r²SCAN": 2.92}, "barrier_rests_on_an_extended_curve_in": "HSE06, DD-r²SCAN, HISS and r²SCAN", "barrier_on_the_curves_eV": {"DD-r²SCAN": "over 2.5", "HISS": "over 2.5"}, "Marcus's_barrier_eV": {"HSE06": 1.71, "DD-r²SCAN": "over 2.5", "HISS": "over 2.5", "r²SCAN": 1.07}, "emitted_light_eV": {"HSE06": 2.56, "DD-r²SCAN": 3.27, "HISS": 3.26, "r²SCAN": 2.0}, "its_width_at_0_K_eV": {"HSE06": 0.51, "DD-r²SCAN": 0.52, "HISS": 0.53, "r²SCAN": 0.51}, "absorbed_light_that_frees_the_carrier_eV": {"HSE06": 4.48, "DD-r²SCAN": 5.18, "HISS": 5.19, "r²SCAN": 3.85}, "doubts_on_the_cross_section": "In HSE06 the capture releases over three times its relaxation energy, where one vibration gives far too little, and other routes usually take over. An attractive centre often captures much faster through its hydrogen-like states.", "direct_multiphonon_cross_section_at_300_K_cm²": {"HSE06": "under 1e-24", "DD-r²SCAN": "under 1e-24", "HISS": "under 1e-24", "r²SCAN": 1.3e-22}, "in_HSE06": {"coupling_eV_per_u½Å": 0.0058, "coupling_taken_at": "B_Si–Si_N(-1)", "Sommerfeld_factor_at_300_K": 41.0}}, "agreement_between_methods": {"the_level_lies": {"in the gap's upper half": "HSE06, DD-r²SCAN, HISS and r²SCAN"}, "the_lower_barrier_on_the_curves_is": {"the electron's": "HSE06, DD-r²SCAN, HISS and r²SCAN"}, "the_electron's_capture_is": {"inverted": "HSE06, DD-r²SCAN, HISS and r²SCAN"}, "the_hole's_capture_is": {"inverted": "HSE06, DD-r²SCAN, HISS and r²SCAN"}, "range_of_λ_among_the_hybrids_as_percent_of_its_mean": 1}, "atoms_in_HSE06": {"orbital_that_takes_the_carrier": "By Löwdin's projections at x = 0.5 and one k-point, which can make like atoms differ, it has 69% on Si1 (mostly p), and 1% on the half of the atoms that is furthest from the defect.", "bonds_and_near_distances_that_change_most_Å_from_-1_to_-2": ["B1–Si1 1.881 → 1.928", "Si3–N8 1.734 → 1.766", "N7–Si2 1.734 → 1.766", "N6–Si2 1.741 → 1.771", "Si3–N5 1.741 → 1.770", "N4–Si2 1.750 → 1.777"], "columns": "atom | place at x = 0, in Å from the defect's middle | move to x = 1, in Å | moments at x = 0 and 1, in μB", "nearest_atoms": ["B1 | -0.89 -0.30 0.00 | 0.08 0.01 0.00 | 0.02 0.00", "Si1 | 0.89 0.30 0.00 | 0.21 -0.38 0.00 | 0.54 0.00", "N1 | -1.98 0.77 0.00 | 0.06 0.01 0.00 | 0.01 0.00", "N2 | -0.71 -1.15 1.43 | -0.07 -0.02 0.02 | 0.03 0.00", "N3 | -0.71 -1.15 -1.42 | -0.07 -0.02 -0.02 | 0.03 0.00", "Si2 | 1.78 1.37 1.62 | -0.04 -0.05 -0.11 | 0.06 0.00", "Si3 | 1.78 1.37 -1.63 | -0.04 -0.05 0.11 | 0.06 0.00", "N4 | 3.41 0.73 1.51 | 0.04 0.07 0.01 | 0.02 0.00", "N5 | 0.90 0.82 -3.02 | -0.01 0.01 0.04 | 0.00 0.00", "N6 | 0.90 0.82 3.02 | -0.01 0.01 -0.03 | 0.00 0.00", "N7 | 1.94 3.10 1.51 | -0.01 -0.02 -0.01 | 0.02 0.00", "N8 | 1.94 3.10 -1.51 | -0.01 -0.02 0.01 | 0.02 0.00"]}, "curves_in_HSE06": {"columns": "x | Q in u½Å | the cell's energy in eV above its own minimum, of B_Si–Si_N(-1) | of B_Si–Si_N(-2). Brackets mark a point that the curve leaves out, as one charge's electrons are changing their state there or before it, and a dash one that wasn't obtained.", "points": ["-1.83 | -4.96 | 2.641 | (4.953)", "-1.36 | -3.70 | 1.414 | 3.555", "-0.90 | -2.44 | 0.605 | 2.414", "-0.44 | -1.18 | 0.140 | 1.465", "0.00 | 0.00 | 0.000 | 0.757", "0.25 | 0.68 | 0.046 | 0.442", "0.50 | 1.36 | 0.185 | 0.204", "1.00 | 2.71 | 0.751 | 0.000", "1.41 | 3.83 | (1.332) | 0.154", "1.81 | 4.90 | – | 0.611", "2.21 | 5.99 | – | 1.400", "2.64 | 7.16 | – | 2.589"]}, "host_crystal": {"primitive_cell_Å": ["0.0000 0.0000 -2.9061", "3.8027 -6.5865 0.0000", "-7.6055 0.0000 0.0000"], "supercell_matrix": [[0, 2, 1], [0, 1, -1], [-4, -1, 0]], "nearest_image_Å": 13.2, "means_over_directions_in_r²SCAN": {"optical_permittivity": 4.02, "static_permittivity": 7.75, "mean_longitudinal_optical_phonon_meV": 130}, "masses_of_one_band_and_valley_in_HSE06": {"electron": {"density_of_states": 0.71, "harmonic_mean": 0.47}, "hole": {"density_of_states": 1.0, "harmonic_mean": 0.96}}}, "notes_on_the_results": {"notes_with_values_in_HSE06_unless_they_name_another_method": ["This B_Si–Si_N(-1) lies 0.19 eV above the lowest that was found at that charge, which lies on site 1 of N's 2 kinds (3 Si at a mean 1.73 Å in the crystal). The level between the two charges' lowest states, which needs a change of site, is at 3.71 eV from the valence band's edge.", "B_Si–Si_N(-1) is never the lowest charge (a negative U), by at least 0.28 eV: 0 and -2 are equal at 3.98 eV from the valence band's edge, though their lowest states and its own aren't all on one kind of site.", "The search for starts, in HSE06 or r²SCAN, met a state well under its own lowest B_Si–Si_N(-1), at this charge or another, in which the host had rearranged further or another defect had formed. That state wasn't taken as a start.", "The search for starts, in HSE06 or r²SCAN, met a state well under its own lowest B_Si–Si_N(-2), at this charge or another, in which the host had rearranged further or another defect had formed. That state wasn't taken as a start."]}, "run_times": ["HSE06 relaxation and search for lower electronic states in our DFT code, 4 runs (168 atoms): 17 to 27 s each on one H100.", "HSE06 in our DFT code: both charges' relaxations, the points of both curves, and the searches for lower electronic states (168 atoms): 135 s on one H100.", "HSE06 relaxation of the perfect supercell, and band edges in the primitive cell, in our DFT code (168 atoms): 27 s on one H200.", "HSE06 electron–phonon couplings with the band edges in our DFT code (168 atoms): 94 s on one H100.", "DD-r²SCAN in our DFT code: both charges' relaxations, the points of both curves, and the searches for lower electronic states (168 atoms): 141 s on one H100.", "DD-r²SCAN relaxation of the perfect supercell, and band edges in the primitive cell, in our DFT code (168 atoms): 17 s on one H200.", "HISS in our DFT code: both charges' relaxations, the points of both curves, and the searches for lower electronic states (168 atoms): 156 s on one H100.", "HISS relaxation of the perfect supercell, and band edges in the primitive cell, in our DFT code (168 atoms): 37 s on one H200.", "r²SCAN in our DFT code: both charges' relaxations, the points of both curves, and the searches for lower electronic states (168 atoms): 500 s on 32 vCPUs (Intel Xeon 6975P-C).", "r²SCAN relaxation of the perfect supercell, and band edges in the primitive cell, in our DFT code (168 atoms): 12 s on 32 vCPUs (AMD EPYC)."]}